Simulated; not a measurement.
{"formula": "LuC2", "space_group": "I4/mmm", "property": "relaxed structure and ground state", "method": {"name": "optB88-vdW", "program": "VASP 6.6.1", "in_general": "The crystal is relaxed with density functional theory in VASP, a plane-wave PAW code, using optB88-vdW, a nonlocal van der Waals functional, with spin. DFT starts from a learned potential's guess (PET-MAD or PET-OMat) where that lies near the starting structure, and from the starting structure too where the guess goes far. A few collinear magnetic orders are tried wherever a moment survives, and the relaxation keeps the starting symmetry unless such an order lowers it. All this is at 0 K, for perfectly ordered crystals, without zero-point energy, spin–orbit coupling or a Hubbard U. VASP gives the energies, forces and stresses, and our own optimiser moves the atoms and the cell, with the stress corrected for the finite cutoff."}, "structure": {"cell": {"a": 3.565, "c": 6.041}, "sites": [["Lu", "2a", 0, 0, 0], ["C", "4e", 0, 0, 0.3922]], "relaxed_in": "optB88-vdW", "starting_structure": "a calculated one from the Materials Project", "before_relaxation": {"space_group": "I4/mmm", "cell": {"a": 3.566, "c": 6.058}, "sites": [["Lu", "2a", 0, 0, 0], ["C", "4e", 0, 0, 0.3921]]}}, "values": {"volume_Å3_per_atom": 12.8, "density_g_per_cm3": 8.61, "formation_energy_eV_per_atom": -0.288, "band_gap_eV": 0.0, "magnetic_order": "none"}, "notes_on_the_results": {"notes": ["Relaxed LuC₂: space group I4/mmm, 3 atoms in the primitive cell, 12.80 Å³ per atom, 8.61 g/cm³", "Neighbours: Lu has 10 C (2 at 2.37 and 8 at 2.60 Å) and 4 Lu at 3.57 Å. C has 1 C at 1.30 Å and 5 Lu (1 at 2.37 and 4 at 2.60 Å).", "Formation energy: −0.288 eV per atom, from hcp Lu (space group P6_3/mmc) and graphite (space group P6_3/mmc).", "Magnetism: no moments. No lower state came from starting with parallel spins.", "Band gap (optB88-vdW): none, so it is a metal. The density of states at the Fermi level, averaged over about 0.1 eV, is 0.24 per eV per atom."]}, "run_times": {"this_calculation": ["VASP, optB88-vdW single point, 3 runs (3 atoms, light settings): from 19 s (600 k-points) to 30 s (600 k-points, spin-polarised) on 16 vCPUs, summing to 69 s.", "The learned potential PET-OMat, finite-difference Hessian to precondition DFT's relaxation, 2 runs (3 atoms): 12 s each on 4 vCPUs (AMD EPYC).", "VASP, optB88-vdW relaxation, 2 runs (3 atoms, 3 steps): 46 s (8×8×8 k-mesh) and 96 s (15×15×15 k-mesh) on 16 vCPUs.", "VASP, optB88-vdW single point with band energies (3 atoms, 1,152 k-points, bands at 307 k-points): 33 s on 16 vCPUs (Intel Xeon).", "Together these used 67 vCPU-minutes."]}}